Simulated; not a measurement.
{"material": "amorphous Zr₈₁Al₁₃La₆ oxide", "family": "amorphous high-κ oxides", "design": {"base": "Zr", "second": "Al", "second_percent": 13, "third": "La", "third_percent": 6, "fourth": null, "fourth_percent": 0, "nitrogen": 0}, "nominal_atomic_percent": {"Al": 4.48, "La": 2.07, "O": 65.58, "Zr": 27.88}, "method": "The learned potential PET-MAD-S 1.6 cooled 6 melts of about 99 atoms (starting temperature 3600 to 4100 K) at 78 to 90 K/ps, with its pressure corrected to DFT's, to 45% of their starting temperature, and then to 300 K in a few ps. r²SCAN+rVV10 then relaxed each glass's atoms and volume at 0 K. Springs kept the hot anions from pairing. So fast a quench leaves more disorder than a real glass has, and the composition may really crystallise or unmix. VASP then calculated the cells in r²SCAN+rVV10 at one k-point, without spin. A cell counts as relaxed if no force is over 0.15 eV/Å. A learned potential proposes how the ions follow a strain or a field, and directions in which it slides are pinned. That can leave one cell's modulus a fifth too high. The moduli are Voigt's averages, an upper bound. Neighbours are counted within 1.32 times the cation's usual distance to its three nearest anions, and their means are over the cations. The mean bond length averages each kind of bond's median. The formation energy is from the elements' crystals and molecules, whose runs had their own cutoff and k-meshes, with no correction. The electrons' responses are plain r²SCAN's. The spectrum is of independent electrons on a finer mesh, with the empty bands raised by HSE06's shift. Tauc's line is fitted where α is 30,000 to 200,000 per cm, and no gap is given where it ends well below the cells' lowest transitions. The index is at 633 nm, from ε∞ in a finite field, with that spectrum's dispersion.", "check_against_measurements": {"summary": "Against measurements on dense films and bulk glasses of oxides and oxynitrides, this method's mean error, and its root-mean-square error in a change, were: density 1% low and 5% (45 cases); Young's modulus 18% low and 21% (29 cases); index 1% high and 3% (34 cases); dielectric constant κ 3% low and 37% (76 cases); Tauc gap 13% low and 23% (31 cases, and 1 with no value). Over amorphous materials of all sorts, they were 1% high and 2% for 50 bond lengths, and 1% high and 13% for 53 coordination numbers. No formation energy or thermal conductivity was compared.", "properties": {"density": {"bar": "met", "least_change_taken_as_resolved": "12%"}, "Young's modulus": {"bar": "missed, with an error in a change of 21% (23% among films), against a bar of 11% and 64% for predicting no change", "least_change_taken_as_resolved": "26%"}, "refractive index": {"bar": "missed, with an error in a change of 4.1% among films, against a bar of 3.5% and 19% for predicting no change", "least_change_taken_as_resolved": "7%"}, "dielectric constant κ": {"bar": "missed, with an error in a change of 37% (45% among films), against a bar of 15% and 90% for predicting no change", "least_change_taken_as_resolved": "57%"}, "Tauc gap": {"bar": "missed, with an error in a change of 23%, against a bar of 9% and 39% for predicting no change", "least_change_taken_as_resolved": "26%"}, "mean bond length": {"bar": "missed, with an error in a change of 2.7% among films, against a bar of 2% and 22% for predicting no change", "least_change_taken_as_resolved": "4%"}, "mean coordination number": {"bar": "missed, with an error in a change of 13% (15% among films), against a bar of 10% and 69% for predicting no change", "least_change_taken_as_resolved": "17%"}}}, "known_limit": "In the comparison with measurements, five of nine films with much La or Zr had a calculated κ of 1.6 to 1.8 times the measured one, though two of LaLuO₃ had a third too little. So a rise in κ that comes from adding either may not be real.", "density_g_per_cm3": {"mean": 5.393, "standard_error": 0.061, "cells": 6}, "youngs_modulus_gpa": {"mean": 140.255, "standard_error": 5.193, "cells": 6}, "refractive_index": {"mean": 2.146, "standard_error": 0.014, "cells": 4}, "static_dielectric_constant": {"mean": 22.877, "standard_error": 1.337, "cells": 4}, "tauc_gap_ev": {"mean": 5.206, "standard_error": 0.052, "cells": 4}, "mean_coordination": {"mean": 6.395, "standard_error": 0.065, "cells": 6}, "mean_bond_length_angstrom": {"mean": 2.133, "standard_error": 0.009, "cells": 6}, "formation_energy_ev_per_atom": {"mean": -3.635, "standard_error": 0.007, "cells": 6}, "reuss_lower_bound_on_youngs_modulus_gpa": 123.581, "neighbours": {"Al": {"O": {"number": 4.577, "median_distance_angstrom": 1.806}}, "La": {"O": {"number": 7.917, "median_distance_angstrom": 2.529}}, "O": {"Al": {"number": 0.304, "median_distance_angstrom": 1.806}, "La": {"number": 0.243, "median_distance_angstrom": 2.529}, "Zr": {"number": 2.806, "median_distance_angstrom": 2.135}}, "Zr": {"O": {"number": 6.569, "median_distance_angstrom": 2.135}}}, "spectrum": {"note": "Near and below the gap it includes the defect states that so fast a quench leaves.", "photon_energy_ev": [4.2, 4.7, 5.2, 5.7, 6.2, 6.7, 7.2, 7.7, 8.2], "epsilon_2": [0.0, 0.0, 0.028, 0.453, 1.669, 3.494, 4.988, 5.646, 5.771]}, "notes_on_the_results": {"remarks": ["HSE06's highest filled and lowest empty levels at Γ, which may be a defect's, lie 5.36, 5.12, 5.01, 5.20 eV apart in the cells. It puts the six levels on each side of the gap 1.14 eV further apart, on average, than r²SCAN does.", "Tauc's line is fitted to the cells' mean r²SCAN spectrum of independent electrons, raised by that much, where α is 30,000 to 200,000 cm⁻¹. α first reaches 10,000 cm⁻¹ at 5.40 eV and 100,000 cm⁻¹ at 5.95 eV.", "The cells' own indices are 2.129, 2.170, 2.168, 2.114, and those cells' mean density is 5.405 g/cm³."]}, "run_times": ["melt and quench on the learned potential PET-MAD-S 1.6 (with VASP's single points, to correct its pressure), 6 runs (99 to 101 atoms): 8,147 to 8,741 s each on 4 vCPUs (AMD EPYC).", "r²SCAN+rVV10 relaxation in VASP, 6 runs (99 to 101 atoms): 379 to 1,532 s each on 16 vCPUs (AMD EPYC, Intel Xeon).", "r²SCAN response to a field in VASP, 4 runs (99 to 101 atoms): 1,450 to 3,609 s each on 16 vCPUs (AMD EPYC, Intel Xeon).", "r²SCAN+rVV10 force constants in VASP, 4 runs (99 to 101 atoms): 672 to 818 s each on 16 vCPUs (AMD EPYC, Intel Xeon).", "r²SCAN+rVV10 elastic constants in VASP, 6 runs (99 to 101 atoms): 832 to 1,576 s each on 16 vCPUs (AMD EPYC, Intel Xeon).", "HSE06 levels in VASP, 4 runs (99 to 101 atoms): 271 to 395 s each on 16 vCPUs (AMD EPYC, Intel Xeon).", "r²SCAN optical spectrum in VASP, 4 runs (99 to 101 atoms): 804 to 1,600 s each on 16 vCPUs (AMD EPYC, Intel Xeon)."]}